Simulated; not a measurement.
{"formula": "CsBr", "space_group": "Pm-3m", "property": "relaxed structure and ground state", "method": {"name": "LDA", "program": "dft", "in_general": "The crystal is relaxed with density functional theory in a plane-wave PAW code, using LDA, the local density approximation, with spin. DFT starts from a learned potential's guess (PET-MAD or PET-OMat) where that lies near the starting structure, and from the starting structure too where the guess goes far. A few collinear magnetic orders are tried wherever a moment survives, and the relaxation keeps the starting symmetry unless such an order lowers it. All this is at 0 K, for perfectly ordered crystals, without zero-point energy, spin–orbit coupling, a Hubbard U or long-range dispersion forces.", "caveats": ["Its PAW files were made for PBE, and in tests two programs' LDA formation energies typically differed by 0.01 eV per atom, and by 0.02 in oxides."]}, "values": {"volume_Å3_per_atom": 35.47, "density_g_per_cm3": 4.98, "formation_energy_eV_per_atom": -1.837, "band_gap_eV": 4.53, "least_direct_gap_eV": 4.53, "magnetic_order": "none"}, "structure": {"cell": {"a": 4.14}, "sites": [["Cs", "1a", 0, 0, 0], ["Br", "1b", 0.5, 0.5, 0.5]], "relaxed_in": "LDA", "starting_structure": "a measured one from the Crystallography Open Database", "before_relaxation": {"space_group": "Pm-3m", "cell": {"a": 4.286}, "sites": [["Cs", "1a", 0, 0, 0], ["Br", "1b", 0.5, 0.5, 0.5]]}}, "measured": ["Measured at an unlisted temperature: a = 4.286 Å (Wyckoff, Crystal Structures, volume 1, 1963; COD 9008788). That cell is probably in the old kX units, and so may be 0.2% too short. The relaxed volume is 9.9% smaller."], "notes_on_the_results": {"notes": ["Relaxed CsBr: space group Pm-3m, 2 atoms in the primitive cell, 35.47 Å³ per atom, 4.98 g/cm³", "Neighbours: Cs has 8 Br at 3.59 Å [CsBr₈ cube]. Br has 8 Cs at 3.59 Å.", "Formation energy: −1.837 eV per atom, from bcc Cs (space group Im-3m) and solid Br₂ (space group Cmce).", "Magnetism: no moments survive from a start with parallel spins.", "Band gap (LDA): 4.53 eV, direct, at Γ."]}, "run_times": {"this_calculation": ["The learned potential PET-MAD, first guess at the structure, which DFT may not use (2 atoms): 14 s on 4 vCPUs (Intel Xeon).", "LDA single point (2 atoms, 108 k-points, spin-polarised): 1 s on 4 vCPUs (Intel Xeon).", "LDA relaxation, 2 runs (2 atoms): 2 s (108 k-points, 6 steps) and 2 s (9×9×9 k-mesh, 4 steps) on 4 vCPUs (Intel Xeon).", "LDA single point with band energies, 2 runs (2 atoms, 128 k-points): 1 s (bands at 48 k-points) and 1 s (bands at 2 k-points) on 4 vCPUs (Intel Xeon).", "Together these used 84 vCPU-seconds."]}}